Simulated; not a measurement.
{"formula": "NdVO4", "space_group": "I4_1/amd", "property": "the gap in a hybrid that is tuned to an exact condition in this crystal", "method": {"name": "an optimally tuned hybrid, starting from the crystal as relaxed in r²SCAN", "program": "Our DFT code; Quantum ESPRESSO 7.5 and the patched development version 8.0dev_s227 for the tuning; Wannier90 4.0.3", "run_in": "an optimally tuned hybrid", "in_general": "It is a PBE-based variant of Wing et al.'s hybrid (arXiv:2012.03278). Exact exchange has a share 1/ε∞ at long range. At short range it is tuned until removing an electron from a valence Wannier function costs its level's depth. Elements beyond Ni bring spin–orbit coupling. On 16 simple solids' measured cells, ours missed measured gaps by 0.13 eV on average, 0.4 at worst, allowing for omitted zero-point motion. Quantum ESPRESSO gives the energies, Wannier90 the function, pydefect the images' term and our DFT code the bands. Our own scripts find the share and the function's level and spread, and take spin–orbit coupling and off-mesh edges from a simpler hybrid.", "caveats": ["With r²SCAN's permittivity in place of a hybrid's, this version's gaps lay 0.1 eV under the published method's on average in 16 solids, and 0.3 eV under at most.", "Our PAW files hold the 4f electrons of Nd in the core, as those of a trivalent ion, so its 4f moments and levels are left out unless a method treats that shell by name."]}, "notes": ["The crystal as relaxed in r²SCAN was calculated, with no atom moved, in a hybrid based on PBE whose share of exact exchange changes smoothly with the distance between electrons, from one value to another, and is half-way at 1.3 Å. That distance, set by a range parameter of 0.2 per bohr, is held fixed. Quantum ESPRESSO and Wannier90 tuned the share, and our DFT code gave the bands.", "The share at short range was tuned on a Wannier function of the topmost isolated valence bands (12 per formula unit), the one whose mean level was highest in a first trial. Its centre is at O, and its spread is 1.07 Å².", "The 4f electrons of Nd are held in the core, so this is the gap between the other bands, and any 4f level inside it is missed. The hybrid's stated error wasn't measured on such crystals.", "Our DFT code can't include spin–orbit coupling with that core."], "structure": {"origin_choice": 2, "cell": {"a": 7.362, "c": 6.437}, "sites": [["Nd", "4a", 0, 0.75, 0.125], ["V", "4b", 0, 0.25, 0.375], ["O", "16h", 0, 0.0708, 0.2062]], "relaxed_in": "r²SCAN", "starting_structure": "a measured one from the Crystallography Open Database"}, "values": {"band_gap_by_the_optimally_tuned_hybrid_in_eV": 5.2, "excess_of_the_least_direct_gap_over_the_band_gap_by_the_optimally_tuned_hybrid_in_eV": 0, "tuned_share_of_exact_exchange_at_short_range_in_%": 22.6, "spread_of_the_Wannier_function_that_it's_tuned_on_in_Å²": 1.07}, "notes_on_the_results": {"notes": ["At long range the share is 25.6%, the inverse of the electronic permittivity, which by perturbation theory in r²SCAN is 3.91, the mean of the principal values 3.64, 3.64 and 4.45.", "In exact theory, taking an electron out of the highest filled level costs just that level's depth. A solid's bands are too spread out to show whether a hybrid obeys this, so it is asked of the function. In a cell of 48 atoms, with 0.60 eV added for the hole's periodic images, taking the electron out cost 0.02 eV more than the depth at a share of 22%, and 0.31 eV less than the depth at a share of 30%. A straight line through those gives the tuned share, 22.6%. An error of a tenth in the images' term would move that by 1.5 points.", "Band gap in the tuned hybrid, without spin–orbit coupling: 5.20 eV, direct, at Γ."]}, "run_times": {"this_calculation": ["Our DFT code, r²SCAN DFPT permittivity and Born charges with their ground state (12 atoms, 45 k-points): 95 s on 4 vCPUs (AMD EPYC).", "pydefect, image-charge correction: 2 s on 4 vCPUs (AMD EPYC).", "Our DFT code, PBE-based global hybrid single point with band energies (12 atoms, 3×3×3 k-mesh, bands at 5 k-points): 23 s on 16 vCPUs (AMD EPYC).", "Our DFT code, range-separated hybrid single point (12 atoms, 3×3×3 k-mesh): 11 s on 16 vCPUs (Intel Xeon)."]}}